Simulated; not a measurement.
{"fragment": "MoI4", "formula": "MoI4", "covered_by": "CH3*, 10 in the cell, or 7.4 a nm²", "face": "Mo₃Si(110)", "about": "Part of a network of reactions for the thermal atomic layer deposition of Mo3Si on itself. The slab was cut from the crystal at rev-vdW-DF2's lattice (a = 4.891 Å), and is 6.7 Å thick, with its lowest 44% of atoms held and Si outermost. In rev-vdW-DF2 it had the lowest surface energy of 15 endings of 5 low-index faces that aren't polar, each in its smallest cell, at chemical potentials midway between those of the film's equilibria with its two neighbouring solids. In rev-vdW-DF2's tests of this slab with Cl, CO and an adatom, a finer k-mesh than the energies' moved an energy of adsorption by up to 0.008 eV (0.5%), a wider cell (where the site was the same) by 0.005 eV (0.3%), and more held layers by 0.05 eV (3.1%), where the percentages are of those energies' mean size.", "method": "Plane-wave PAW DFT in our DFT code. rev-vdW-DF2 made the structures and vibrations, from starts that learned potentials proposed, and r²SCAN+rVV10, optB88-vdW and RPBE are single points on those structures. optB88-vdW is close kin to rev-vdW-DF2, so their agreement shows little. RPBE has no dispersion, so it binds large fragments too weakly, to the slab and to each other. A star marks what is adsorbed. Energies are electronic, with no zero-point energy unless they say so. PET-MAD ran with D3 dispersion. The slab is Mo48Si24, with its lowest 32 atoms held, in a cell of 1.35 nm² by 27.5 Å, with a dipole correction. Its k-mesh is 2×2 shifted for structures and 3×3 shifted for energies, which are extrapolated from a Gaussian smearing of 0.2 eV. Each energy had a search for lower electronic states. rev-vdW-DF2's also tested for a magnet, and the other methods have spin only where it found one. In a bond or a structure the slab's atoms are marked (s) and the layer's (l), and z is from the slab's highest atom under the layer alone. Atoms count as bonded within 1.22 times the sum of their covalent radii plus 0.1 Å, and hollows of different stacking aren't told apart. Wavenumbers are with the slab held still, so by the reduced mass the stretch of a bond to one of its atoms is too low, by up to about half where that atom is much the lighter. The layer is held still too, so the stretch of a heavy atom's bond to one of its light atoms can be several times too low. The layer's copies are spectators, and whatever the equation names is added to them. Every structure has that same count, which stay whole on the slab but are arranged anew, and its energy is taken against the layer alone, as its own search arranged it, which needn't be the lowest way. What is added can squeeze the spectators into the rest of a small cell, which can cost more than on a wide face at this coverage. Only a metal atom that is added, bare or in a complex, may bond to spectators, and not if one of its ligands is their like. Any other bond to one counts as another species, and so as another step. Whether such a layer would form, or last at a process's temperature, isn't tested here.", "the_layer_alone_in_rev-vdW-DF2": {"copies_by_their_bonds": {"C to 1 Si": 8, "C to 1 Mo": 2}}, "known_errors": ["Against 9 binding energies of H, O and small molecules on Ru, Rh and Ir, derived from measurements, the mean absolute error was 0.33 eV (29% of the mean size) in rev-vdW-DF2, 0.49 (43%) in r²SCAN+rVV10, 0.33 (29%) in optB88-vdW and 0.29 (25%) in RPBE. In rev-vdW-DF2, all of them were too strong. RPBE's error is mostly that of NH₃ and two alkanes, which it binds too weakly or not at all. In rev-vdW-DF2, 7 differences between them of over 0.2 eV (0.61 on average) were 25% off, and 100% had the right sign. So rev-vdW-DF2 missed our pass mark (0.2 eV and 25%, with differences under 50% off and 85% right in sign). Trends between faces are barely tested. No measured case had a halogen, a precursor or a large ligand, or was on Mo or a compound.", "In all 26 whole reactions that were checked against tabulated enthalpies (of metal halides, carbonyls and RuO₄), all four methods put the way from the gaseous precursor to the film too far uphill, by a mean 1.6 to 1.9 eV a molecule (47% to 57% of the mean size). Their spread doesn't show this error, and how it's shared among the steps is unknown.", "That check is of clean faces. Among spectators only two values were checked, water's binding among O on Ru and CO's barrier to burning among O on Rh (with 0.44 of a layer, against the measured 0.5), and the mean absolute error was 0.18 eV (20% of the mean size) in rev-vdW-DF2, 0.33 (37%) in r²SCAN+rVV10, 0.18 (21%) in optB88-vdW and 0.27 (30%) in RPBE. These are too few for a pass.", "A lower arrangement may exist. A fragment that is no step's reactant has seldom had such a start.", "Of 161 random states and tops on covered faces, a search twice as long from another seed found one lower by over 0.1 eV for 29 (18%), by 1.12 eV at most, and only a higher one for 25. It found one for 1 of the 2 that had none.", "In 14 random cases with no spin in the narrower cells, VASP's r²SCAN+rVV10 gave the saddles' heights over their two ends within 0.008 eV of this program's on average (1.0% of their mean size), and 0.04 eV at worst."], "search": "The learned potential PET-MAD relaxed 56 starts, and then 72 changes to the lowest. The starts brought the free molecule down onto the layer or into a hole in it, or took its poses from the clean face, so a lower form may lie behind a barrier. Another learned potential relaxed the lowest again. DFT relaxed 5 of the proposed structures.", "reaction": "MoI4(g) → MoI4*", "its_energy_eV": {"covered": {"rev-vdW-DF2": -0.52, "r²SCAN+rVV10": -0.6, "optB88-vdW": -0.7, "RPBE": 0.23, "range": "0.93 eV, 181% of their mean size (0.18 eV without RPBE)", "signs": "differ, but only by RPBE's"}, "clean": {"rev-vdW-DF2": -4.06, "r²SCAN+rVV10": -3.8, "optB88-vdW": -3.94, "RPBE": -2.04}}, "rise_from_the_clean_face_eV": {"rev-vdW-DF2": 3.54, "r²SCAN+rVV10": 3.2, "optB88-vdW": 3.24, "RPBE": 2.28, "range": "1.26 eV, 41% of their mean size (0.34 eV without RPBE)", "signs": "agree"}, "in_rev-vdW-DF2": {"bonded": "it lies clear of the slab", "bonded_on_the_clean_face": "Mo to 1 Mo and 1 Si; I to 1 Si (×2); I to 1 Mo (×2)", "bonds_to_the_slab_Å": "none, and the nearest contact is 5.23 Å", "own_bonds_Å": {"Mo1–I2": 2.59, "Mo1–I3": 2.59, "Mo1–I4": 2.59, "Mo1–I5": 2.58}, "bader_charge_e": -0.09, "bader_charges_e": {"Mo1": 1.07, "I2": -0.3, "I3": -0.28, "I4": -0.29, "I5": -0.28}, "work_function_eV": {"the_layer_alone": 4.2, "with_it": 4.58}, "moment_of_the_cell_μB": 2.09, "wavenumbers_cm-1": "7 8 11 15 17 22 35 37 45 46 49 155 246 249 255", "to_the_nearest_spectators_Å": ["I4–H(l) 3.04", "I2–H(l) 3.07", "I4–H(l) 3.45"], "structure_Å": "Mo1 0.00 0.00 5.93; I2 -2.18 -1.13 5.11; I3 0.16 2.38 4.91; I4 1.97 -1.44 5.06; I5 0.05 0.12 8.51; H(l) 3.42 -1.62 2.39; H(l) -3.43 -0.42 2.40; H(l) 1.84 -3.11 2.05"}, "notes": ["MoI4* is bound differently on the clean face (Mo to 1 Mo and 1 Si; I to 1 Si (×2); I to 1 Mo (×2)), so the two faces' values are of unlike states."], "doubts": ["Some of these results are doubtful; see the notes after them."], "notes_on_the_results": {"doubts": ["On PET-MAD 28 of 64 starts of MoI4* on the clean face broke up, so it may split as it lands. Its state is only the lowest that stayed whole."]}, "run_times": ["a search for a fragment's layers with the learned potential PET-MAD (168 atoms): 8,028 s on 16 vCPUs (AMD EPYC).", "anneals by molecular dynamics, and relaxations with a learned potential, and not DFT (112 atoms): 88 s on one shared H100.", "relaxations with a learned potential, and not DFT, 2 runs (112 to 117 atoms): 1 to 3 s each on one shared H100.", "rev-vdW-DF2 relaxation of a slab in our DFT code, 9 runs (112 to 117 atoms): 105 to 792 s each on 16 vCPUs (AMD EPYC, Intel Xeon).", "rev-vdW-DF2 single point on a slab in our DFT code, with a search for lower electronic states, 5 runs (112 atoms): 33 to 676 s each on 16 vCPUs (AMD EPYC, Intel Xeon).", "a search for a fragment's poses with the learned potential PET-MAD (77 atoms): 447 s on 16 vCPUs (AMD EPYC).", "a search for a fragment's poses among spectators with the learned potential PET-MAD (117 atoms): 1,243 s on 16 vCPUs (AMD EPYC).", "r²SCAN+rVV10 single point on a slab in our DFT code, with a search for lower electronic states, 2 runs (112 atoms): 288 to 303 s each on 16 vCPUs (Intel Xeon).", "optB88-vdW single point on a slab in our DFT code, with a search for lower electronic states, 2 runs (112 atoms): 115 to 151 s each on 16 vCPUs (AMD EPYC, Intel Xeon).", "RPBE single point on a slab in our DFT code, with a search for lower electronic states, 2 runs (112 atoms): 84 to 216 s each on 16 vCPUs (Intel Xeon).", "rev-vdW-DF2 single point on a slab in our DFT code, with a search for lower electronic states, 2 runs (117 atoms): 187 to 274 s each on 32 vCPUs (AMD EPYC).", "rev-vdW-DF2 force constants of an adsorbate by finite differences in our DFT code (117 atoms): 1,234 s on 16 vCPUs (Intel Xeon).", "r²SCAN+rVV10 single point on a slab in our DFT code, with a search for lower electronic states, 2 runs (117 atoms): 262 to 395 s each on 32 vCPUs (AMD EPYC).", "optB88-vdW single point on a slab in our DFT code, with a search for lower electronic states, 2 runs (117 atoms): 262 to 978 s each on 32 vCPUs (AMD EPYC, Intel Xeon).", "RPBE single point on a slab in our DFT code, with a search for lower electronic states, 2 runs (117 atoms): 144 to 152 s each on 32 vCPUs (AMD EPYC).", "rev-vdW-DF2 relaxation with a molecule's height held in our DFT code, with the learned potential PET-MAD choosing the steps, 2 runs (117 atoms): 327 to 495 s each on 16 vCPUs (AMD EPYC)."]}